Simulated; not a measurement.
{"formula": "C17H15BrO4", "space_group": "Pc", "property": "Bader charges", "method": {"name": "r²SCAN+rVV10, with Bader's analysis of the density", "program": "our DFT code", "known_error": "In our tests on over 100 crystals, our DFT code's and VASP's mean charges of an element differed by 0.01 e in the median, and by about 0.3 e at most, in perchlorates, where our DFT code's match a calculation with all the electrons."}, "notes": ["Sites are numbered by element in the order of the structure's list, and are given only where an element's atoms differ by 0.05 e or more.", "A Bader charge is not an oxidation state: in a salt it's usually smaller, and in an alloy it also counts how the atoms share the space.", "Our own script averages the atoms' charges, and gives any maximum of the density on a bond between two like atoms of a non-metal or metalloid to those atoms.", "The remaining notes are on the crystal's structure and ground state.", "In a crystal of molecules, the gap in r²SCAN+rVV10 was typically 35 to 45% narrower than by G₀W₀ in our tests."], "values": {"mean_charges_e": {"C": 0.22, "H": 0.06, "O": -1.17, "Br": -0.05}, "charges_of_unlike_sites_e": {"C1": -0.04, "C2": 1.58, "C3": -0.03, "C4": -0.02, "C5": -0.04, "C6": -0.04, "C7": -0.04, "C8": -0.01, "C9": 0.51, "C10": 0.96, "C11": 0.02, "C12": -0.03, "C13": -0.08, "C14": 0.53, "C15": 0.49, "C16": 0.02, "C17": 0.01, "H1": 0.09, "H2": 0.1, "H3": 0.08, "H4": 0.1, "H5": 0.05, "H6": 0.05, "H7": 0.02, "H8": 0.06, "H9": 0.05, "H10": 0.04, "H11": 0.03, "H12": 0.03, "H13": 0.04, "H14": 0.1, "H15": 0.09, "O1": -1.23, "O2": -1.13, "O3": -1.14, "O4": -1.18}, "mean_basin_volumes_Å3": {"C": 9.8, "H": 6.6, "O": 14.7, "Br": 35.0}}, "structure": {"cell": {"a": 7.903, "b": 6.391, "c": 15.902, "beta": 114.22}, "sites": [["C", "2a", 0, 0.0015, 0], ["C", "2a", 0.0226, 0.0314, 0.1622], ["C", "2a", 0.0487, 0.1014, 0.4363], ["C", "2a", 0.0666, 0.0721, 0.5907], ["C", "2a", 0.1623, 0.2775, 0.4622], ["C", "2a", 0.1817, 0.248, 0.6167], ["C", "2a", 0.2278, 0.3517, 0.5524], ["C", "2a", 0.4577, 0.2677, 0.9195], ["C", "2a", 0.4575, 0.2918, 0.2719], ["C", "2a", 0.5433, 0.4452, 0.8881], ["C", "2a", 0.6274, 0.3518, 0.258], ["C", "2a", 0.649, 0.4002, 0.464], ["C", "2a", 0.6919, 0.2372, 0.2025], ["C", "2a", 0.7259, 0.4688, 0.8013], ["C", "2a", 0.8467, 0.3001, 0.1889], ["C", "2a", 0.882, 0.4057, 0.7884], ["C", "2a", 0.9414, 0.4791, 0.232], ["H", "2a", -0.0008, 0.047, 0.3658], ["H", "2a", 0.0639, 0.4746, 0.7226], ["H", "2a", 0.1995, 0.3547, 0.4115], ["H", "2a", 0.239, 0.2984, 0.688], ["H", "2a", 0.3182, 0.4875, 0.5732], ["H", "2a", 0.3417, 0.2611, 0.2057], ["H", "2a", 0.3704, 0.3287, 0.9521], ["H", "2a", 0.3722, 0.1718, 0.8606], ["H", "2a", 0.4799, 0.1479, 0.3129], ["H", "2a", 0.5668, 0.1725, 0.9697], ["H", "2a", 0.553, 0.3184, 0.4861], ["H", "2a", 0.7232, 0.2851, 0.4414], ["H", "2a", 0.7506, 0.4839, 0.5227], ["H", "2a", 0.9109, 0.1378, 0.9794], ["H", "2a", 0.9562, 0.2665, 0.8224], ["O", "2a", 0.0861, 0.0164, 0.7428], ["O", "2a", 0.3985, 0.459, 0.3126], ["O", "2a", 0.6717, 0.3478, 0.856], ["O", "2a", 0.9005, 0.1932, 0.1276], ["Br", "2a", 0.5646, 0.0091, 0.6452]], "relaxed_in": "r²SCAN+rVV10", "starting_structure": "a measured one from the Crystallography Open Database"}, "ground_state": {"method": "r²SCAN+rVV10", "program": "our DFT code", "energy_above_hull_meV_per_atom": 222, "magnetic_order": "none"}, "notes_on_the_results": {"notes": ["The remaining notes are on the crystal's structure and ground state.", "Its volume ends 5% smaller than in the measured structure from which it began. The calculation leaves out thermal and zero-point expansion."]}, "run_times": {"this_property": ["Our DFT code, r²SCAN+rVV10 single point with Bader charges (74 atoms, 60 k-points): 47 s on 16 vCPUs (Intel Xeon)."]}}